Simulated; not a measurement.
{"formula": "C22H28Ag2N4O10S2", "space_group": "P-1", "property": "band gap under pressure", "method": {"name": "r²SCAN+rVV10, from cells of slightly less and more volume with the shape and atoms relaxed, at 0 K", "program": "dft", "known_error": "In our tests of r²SCAN on nine mostly stiff crystals without moments, the gap's dE/d ln V was on average 1.0 eV from the measured one and its dE/dP 7 meV per GPa, though a soft crystal's error per GPa can be many times that."}, "notes": ["Its molecules, chains or layers are only weakly bound to one another, so the modulus, and any slope per GPa, is rough.", "The remaining notes are on the crystal's structure and ground state.", "r²SCAN+rVV10 puts Cu's and Ag's filled d levels too high, so such a compound's gap is typically 0.6 to 1.1 eV too narrow, and can close."], "structure": {"cell": {"a": 7.783, "b": 9.158, "c": 10.263, "alpha": 71.81, "beta": 76.46, "gamma": 72.95}, "sites": [["Ag", "2i", 0.1955, 0.4666, 0.0592], ["C", "2i", 0.0292, 0.3392, 0.3613], ["C", "2i", 0.0908, 0.6642, 0.5154], ["C", "2i", 0.0995, 0.9901, 0.0024], ["C", "2i", 0.1085, 0.4013, 0.7322], ["C", "2i", 0.2261, 0.5285, 0.4997], ["C", "2i", 0.2332, 0.3946, 0.6127], ["C", "2i", 0.3555, 0.5265, 0.3695], ["C", "2i", 0.3678, 0.6663, 0.2661], ["C", "2i", 0.4065, 0.6086, 0.7789], ["C", "2i", 0.4719, 0.3862, 0.3438], ["C", "2i", 0.4922, 0.6621, 0.146], ["O", "2i", 0.0075, 0.2554, 0.0711], ["O", "2i", 0.0571, 0.0099, 0.2563], ["O", "2i", 0.265, 0.9921, 0.5626], ["O", "2i", 0.3153, 0.0922, 0.0937], ["O", "2i", 0.4848, 0.9555, 0.3259], ["N", "2i", 0.0219, 0.4686, 0.2538], ["N", "2i", 0.3949, 0.4731, 0.877], ["H", "2i", 0.0745, 0.7729, 0.4332], ["H", "2i", 0.1353, 0.235, 0.3488], ["H", "2i", 0.1123, 0.3005, 0.8223], ["H", "2i", 0.1736, 0.0359, 0.9], ["H", "2i", 0.1666, 0.8661, 0.0421], ["H", "2i", 0.1523, 0.9781, 0.6249], ["H", "2i", 0.2848, 0.78, 0.2788], ["H", "2i", 0.3444, 1.0052, 0.6176], ["H", "2i", 0.312, 0.7153, 0.7995], ["H", "2i", 0.3352, 0.285, 0.6117], ["H", "2i", 0.3855, -0.0323, 0.4039], ["H", "2i", 0.4298, 0.0061, 0.2417], ["H", "2i", 0.4718, 0.2719, 0.4173], ["H", "2i", 0.4923, 0.2302, 0.9336], ["S", "2i", 0.1215, 0.0956, 0.1152]], "relaxed_in": "r²SCAN+rVV10", "starting_structure": "a measured one from the Crystallography Open Database"}, "values": {"gap_slope_with_pressure_meV_per_GPa": -114, "gap_slope_with_log_volume_eV": 1.73, "least_direct_gap_slope_with_log_volume_eV": 1.79, "hydrostatic_bulk_modulus_GPa": 15.3}, "ground_state": {"method": "r²SCAN+rVV10", "program": "dft", "energy_above_hull_meV_per_atom": 196, "band_gap_eV": 2.12, "magnetic_order": "none"}, "notes_on_the_results": {"notes": ["With 2% less and more volume (steps of 0.02 in ln V), and the shape and atoms relaxed, the pressure changes by +0.32 and −0.29 GPa, which is a bulk modulus of 15.3 GPa. Each 1% of volume changes a by 0.68%, b by 0.58% and c by 0.00%, and the angles too.", "The r²SCAN+rVV10 gap changes by −35 meV when squeezed and by +34 meV when stretched, so dE/d ln V is 1.73 eV and dE/dP is −113.6 meV per GPa.", "The least direct gap changes by −37 meV when squeezed and by +35 meV when stretched, so its dE/d ln V is 1.79 eV and its dE/dP is −117.6 meV per GPa."]}, "run_times": {"this_property": ["r²SCAN+rVV10 relaxation in a fixed cell, 11 runs (68 atoms, 60 k-points): from 46 s (2 steps) to 2.3 min (10 steps) on 16 vCPUs (AMD EPYC), summing to 17 min.", "r²SCAN+rVV10 single point with band energies, 3 runs (68 atoms, 18 k-points, bands at 65 k-points): 31 to 35 s each on 16 vCPUs (AMD EPYC), summing to 98 s.", "Together these used 5.0 vCPU-hours."]}}